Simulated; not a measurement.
{"formula": "CdBeTe2", "space_group": "Pna2_1", "property": "phonon spectrum", "method": {"name": "harmonic phonons by finite displacements in r²SCAN+rVV10", "program": "The DFT code for the forces and phonopy 4.13 for the interpolation, with our own scripts for the force constants and sums", "known_error": "In our tests of r²SCAN on insulators without moments, the highest optical frequency at Γ, without any longitudinal shift, was typically 1.3% from the measured one (91 crystals) and the entropy at 298 K 1.2% (62), with nine in ten within about 6 and 4%, but one soft polar mode was 30% too low."}, "notes": ["The force constants are from frozen waves at 8 distinct wavevectors, on a superlattice that is at least 14 Å across.", "The LO–TO splitting is from Born charges and ε∞ found by perturbation theory with r²SCAN.", "The optical frequencies at Γ are without the shift of the longitudinal modes.", "The sums over the modes are given whether or not the crystal survives to each temperature, and leave out anharmonicity and thermal expansion.", "An instability between the calculated wavevectors could be missed, as could a weak one to a uniform strain.", "The Debye temperature is that of a Debye spectrum with the same mean frequency, and can lie far from the usual one, which rests on the sound waves.", "The dispersion's lines are in the reciprocal axes of the conventional cell, and run from Γ up to the wave that doubles the primitive cell. A point with * is interpolated, which is least sure for the lowest branches, and can make a real mode imaginary. At ζ = 0 the longitudinal modes have their shift for that direction.", "Wavevectors q are in the reciprocal axes of the conventional cell.", "The values leave out spin–orbit coupling.", "The remaining notes are on the crystal's structure and ground state.", "The gap in r²SCAN+rVV10 is typically 20 to 30% too narrow, by our tests.", "With spin–orbit coupling a gap in r²SCAN+rVV10 is usually too narrow, so it needn't be nearer the real one than the gap without."], "values": {"has_imaginary_modes": false, "highest_frequency_cm-1": 466, "optical_frequencies_at_gamma_cm-1": [40, 40, 40, 48, 55, 58, 60, 65, 67, 80, 83, 87, 92, 96, 110, 111, 125, 125, 129, 138, 143, 146, 147, 150, 150, 150, 150, 154, 154, 155, 158, 160, 160, 400, 407, 412, 418, 418, 421, 429, 430, 433, 452, 452, 456], "highest_longitudinal_frequency_at_gamma_cm-1": 465, "frequencies_at_zone_boundary_cm-1": {"q = (1/2, 0, 0)": [33, 33, 38, 38, 43, 43, 48, 48, 56, 56, 62, 62, 85, 85, 90, 90, 93, 93, 123, 123, 130, 130, 136, 136, 147, 147, 148, 148, 151, 151, 154, 154, 157, 157, 161, 161, 402, 402, 418, 418, 422, 422, 433, 433, 442, 442, 466, 466], "q = (0, 0, 1/2)": [34, 34, 35, 35, 44, 44, 46, 46, 59, 59, 61, 61, 84, 84, 85, 85, 99, 99, 128, 128, 131, 131, 137, 137, 148, 148, 149, 149, 149, 149, 153, 153, 157, 157, 160, 160, 404, 404, 411, 411, 428, 428, 444, 444, 452, 452, 456, 456], "q = (0, 1/2, 0)": [34, 34, 37, 37, 49, 49, 57, 57, 65, 65, 68, 68, 84, 84, 85, 85, 94, 94, 114, 114, 130, 130, 133, 133, 144, 144, 147, 147, 155, 155, 156, 156, 160, 160, 161, 161, 407, 407, 409, 409, 416, 416, 430, 430, 436, 436, 462, 462], "q = (1/2, 0, 1/2)": [41, 41, 41, 41, 50, 50, 50, 50, 57, 57, 57, 57, 81, 81, 81, 81, 111, 111, 111, 111, 138, 138, 138, 138, 148, 148, 148, 148, 150, 150, 150, 150, 158, 158, 158, 158, 402, 402, 402, 402, 439, 439, 439, 439, 459, 459, 459, 459], "q = (0, 1/2, 1/2)": [42, 42, 46, 46, 48, 48, 53, 53, 61, 61, 66, 66, 83, 83, 91, 91, 104, 104, 107, 107, 125, 125, 140, 140, 144, 144, 150, 150, 152, 152, 154, 154, 159, 159, 162, 162, 403, 403, 409, 409, 428, 428, 436, 436, 446, 446, 458, 458], "q = (1/2, 1/2, 0)": [44, 44, 45, 45, 47, 47, 49, 49, 61, 61, 66, 66, 88, 88, 92, 92, 103, 103, 105, 105, 121, 121, 138, 138, 144, 144, 146, 146, 154, 154, 158, 158, 159, 159, 160, 160, 401, 401, 414, 414, 424, 424, 428, 428, 439, 439, 462, 462], "q = (1/2, 1/2, 1/2)": [44, 44, 46, 46, 52, 52, 57, 57, 62, 62, 65, 65, 81, 81, 83, 83, 117, 117, 119, 119, 123, 123, 123, 123, 146, 146, 147, 147, 153, 153, 154, 154, 161, 161, 162, 162, 399, 399, 406, 406, 432, 432, 438, 438, 449, 449, 462, 462]}, "dispersion_cm-1": {"(ζ, 0, 0)": {"ζ = 0": [0, 0, 0, 40, 40, 40, 48, 55, 58, 60, 65, 67, 80, 86, 87, 92, 96, 110, 111, 125, 125, 129, 138, 143, 146, 147, 149, 150, 150, 154, 154, 155, 156, 158, 160, 161, 400, 412, 417, 418, 418, 421, 429, 430, 442, 452, 452, 462], "ζ = 1/4*": [20, 21, 37, 41, 42, 45, 50, 50, 52, 60, 61, 63, 76, 80, 88, 91, 95, 113, 118, 119, 127, 132, 135, 140, 146, 146, 149, 149, 149, 154, 154, 156, 157, 157, 161, 162, 398, 409, 418, 418, 419, 423, 431, 432, 440, 447, 460, 464], "ζ = 1/2": [33, 33, 38, 38, 43, 43, 48, 48, 56, 56, 62, 62, 85, 85, 90, 90, 93, 93, 123, 123, 130, 130, 136, 136, 147, 147, 148, 148, 151, 151, 154, 154, 157, 157, 161, 161, 402, 402, 418, 418, 422, 422, 433, 433, 442, 442, 466, 466]}, "(0, ζ, 0)": {"ζ = 0": [0, 0, 0, 40, 40, 40, 48, 55, 58, 60, 65, 67, 80, 83, 87, 92, 99, 110, 111, 125, 125, 129, 138, 143, 146, 149, 150, 150, 150, 153, 154, 155, 156, 158, 159, 161, 401, 407, 412, 418, 418, 421, 430, 433, 433, 452, 456, 465], "ζ = 1/4*": [18, 19, 36, 43, 43, 50, 50, 56, 57, 57, 66, 67, 82, 83, 89, 92, 96, 97, 119, 119, 123, 130, 136, 140, 145, 146, 148, 148, 153, 155, 156, 158, 158, 158, 159, 162, 402, 407, 413, 415, 415, 420, 430, 432, 433, 445, 459, 465], "ζ = 1/2": [34, 34, 37, 37, 49, 49, 57, 57, 65, 65, 68, 68, 84, 84, 85, 85, 94, 94, 114, 114, 130, 130, 133, 133, 144, 144, 147, 147, 155, 155, 156, 156, 160, 160, 161, 161, 407, 407, 409, 409, 416, 416, 430, 430, 436, 436, 462, 462]}, "(0, 0, ζ)": {"ζ = 0": [0, 0, 0, 40, 40, 40, 48, 55, 58, 60, 65, 67, 81, 83, 87, 96, 96, 110, 111, 125, 125, 129, 138, 143, 146, 147, 149, 150, 150, 150, 154, 155, 158, 159, 160, 161, 400, 407, 413, 418, 421, 422, 429, 433, 449, 452, 452, 456], "ζ = 1/4*": [20, 21, 39, 39, 42, 45, 49, 50, 55, 55, 63, 64, 79, 84, 84, 90, 90, 117, 119, 128, 129, 131, 132, 138, 148, 148, 148, 149, 149, 150, 154, 157, 157, 158, 160, 161, 402, 408, 409, 414, 422, 433, 435, 435, 452, 452, 453, 457], "ζ = 1/2": [34, 34, 35, 35, 44, 44, 46, 46, 59, 59, 61, 61, 84, 84, 85, 85, 99, 99, 128, 128, 131, 131, 137, 137, 148, 148, 149, 149, 149, 149, 153, 153, 157, 157, 160, 160, 404, 404, 411, 411, 428, 428, 444, 444, 452, 452, 456, 456]}}, "density_of_states": {"bin_width_cm-1": 25, "percent_of_modes": [1, 12, 12, 11, 7, 16, 16, 0, 0, 0, 0, 0, 0, 0, 0, 1, 9, 10, 5]}, "mean_frequency_cm-1": 186, "mean_frequency_by_element_cm-1": {"Cd": 98, "Be": 417, "Te": 113}, "debye_temperature_of_the_mean_frequency_K": 356, "widest_gap_cm-1": 235, "branch_groups": [{"branches": 36, "range_cm-1": [0, 163], "kinetic_energy_percent": {"Te": 65, "Cd": 33}}, {"branches": 12, "range_cm-1": [398, 466], "kinetic_energy_percent": {"Be": 96}}], "zero_point_energy_meV_per_atom": 34.5, "vibrational_free_energy_meV_per_atom": {"50 K": 33, "100 K": 28, "200 K": 5, "298 K": -28, "600 K": -172, "1000 K": -421}, "vibrational_entropy_J_per_K_mol_atoms": {"50 K": 6.4, "100 K": 15.3, "200 K": 28.0, "298 K": 36.7, "600 K": 53.2, "1000 K": 65.8}, "isochoric_heat_capacity_J_per_K_mol_atoms": {"50 K": 9.7, "100 K": 15.8, "200 K": 20.7, "298 K": 22.7, "600 K": 24.3, "1000 K": 24.7}, "isochoric_specific_heat_at_298_K_J_per_g_K": 0.241, "mean_on_site_force_constant_N_per_m": {"Cd": 81, "Be": 95, "Te": 123}, "rms_displacement_along_one_axis_at_298_K_Å": {"Cd": 0.128, "Be": 0.114, "Te": 0.103}, "rms_displacement_along_one_axis_at_0_K_Å": {"Cd": 0.046, "Be": 0.072, "Te": 0.039}, "rms_displacement_by_axis_at_298_K_Å": {"Cd": {"a": 0.131, "b": 0.126, "c": 0.125}, "Be": {"a": 0.114, "b": 0.115, "c": 0.113}, "Te": {"a": 0.106, "b": 0.103, "c": 0.101}}}, "structure": {"cell": {"a": 7.326, "b": 8.611, "c": 7.044}, "sites": [["Cd", "4a", 0.0871, 0.1232, 0], ["Be", "4a", 0.0735, 0.6261, 0.0023], ["Te", "4a", 0.0592, 0.6021, 0.6542], ["Te", "4a", 0.1062, 0.1479, 0.602]], "relaxed_in": "r²SCAN+rVV10", "starting_structure": "a calculated one from the Alexandria database"}, "ground_state": {"method": "r²SCAN+rVV10", "program": "dft", "energy_above_hull_meV_per_atom": 18, "magnetic_order": "none"}, "notes_on_the_results": {"notes": ["The zone's boundary is listed only where a wave doubles the cell. The softest mode there has 56% of its kinetic energy on Te and 43% on Cd, and moves the atoms mostly along b. Cd moves furthest."]}, "run_times": {"this_property": ["r²SCAN+rVV10 single point (16 atoms, 64 k-points): 47 s on 4 vCPUs (AMD EPYC).", "r²SCAN+rVV10 single point, 108 runs: from 16 s (16 atoms, 64 k-points) to 72 s (32 atoms, 32 k-points) on 16 vCPUs, summing to 77 min.", "r²SCAN DFPT permittivity and Born charges with their ground state (16 atoms, 36 k-points, further k-points of its own for the field's response): 63 s on 16 vCPUs (AMD EPYC).", "phonopy, phonon spectrum and thermal properties from given force constants (16 atoms): 3 s on 4 vCPUs (AMD EPYC).", "phonopy, phonon density of states from given force constants (16 atoms): 2 s on 4 vCPUs (AMD EPYC).", "phonopy, phonon dispersion from given force constants (16 atoms): 2 s on 4 vCPUs (AMD EPYC).", "Together these used 21 vCPU-hours."]}}